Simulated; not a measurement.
{"material": "amorphous Ge₄₀Zr₄₀Hf₂₀ oxide", "nominal_atomic_percent": {"Ge": 13.33, "Hf": 6.67, "O": 66.67, "Zr": 13.33}, "how_its_cells_were_made": "The learned potential PET-MAD-S 1.6 cooled 6 melts of about 98 atoms (starting temperature 3500 to 4100 K) at 77 to 91 K/ps, with its pressure corrected to DFT's, to 45% of their starting temperature, and then to 300 K in a few ps. VASP, in r²SCAN+rVV10 without spin, then relaxed each glass's atoms and volume at 0 K. Springs kept the hot anions from pairing. So fast a quench leaves more disorder than a real glass has, and the composition may really crystallise or unmix.", "cell": "Number 4 of 6. One cell's values scatter about the glass's.", "atoms_in_the_cell": {"Ge": 13, "Hf": 6, "O": 64, "Zr": 13}, "structure": {"method": "A learned potential's quench, last relaxed in r²SCAN+rVV10 by our DFT code.", "cubic_cell_side_angstrom": 10.59, "positions_angstrom": {"Ge": [[3.34, 10.42, 6.1], [7.49, 7.93, 8.05], [8.81, 8.16, 1.05], [3.23, 2.79, 2.23], [10.48, 5.31, 6.98], [1.65, 7.61, 3.46], [10.34, 7.57, 9.11], [1.63, 2.54, 6.14], [7.13, 10.58, 6.02], [10.2, 4.16, 4.25], [3.43, 5.82, 9.94], [6.53, 6.18, 10.54], [6.85, 3.23, 8.57]], "Hf": [[5.39, 10.56, 8.76], [3.7, 2.64, 8.53], [8.59, 1.62, 3.15], [9.03, 0.65, 9.96], [5.7, 10.01, 3.49], [9.11, 2.14, 6.8]], "O": [[6.02, 0.93, 4.91], [8.69, 0.51, 5.32], [2.05, 6.46, 0.17], [8.95, 2.97, 4.72], [3.13, 3.43, 6.62], [2.26, 1.35, 2.17], [4.34, 2.91, 3.62], [0.58, 0.71, 10.28], [1.16, 8.45, 8.6], [3.64, 0.8, 9.61], [9.65, 0.73, 8.11], [8.93, 8.66, 8.77], [0.1, 3.58, 7.14], [3.59, 9.47, 7.67], [0.28, 1.42, 5.89], [10.17, 4.49, 10.56], [7.92, 3.96, 7.3], [1.74, 9.55, 6.08], [5.63, 2.11, 9.37], [3.2, 4.14, 9.66], [9.67, 6.16, 8.3], [4.24, 9.46, 4.87], [4.98, 9.0, 9.87], [1.22, 3.64, 4.68], [7.17, 1.38, 7.21], [9.5, 9.74, 0.82], [5.53, 8.23, 2.64], [7.23, 5.42, 1.52], [9.7, 5.54, 5.33], [4.75, 10.58, 1.75], [2.55, 7.19, 4.91], [9.76, 4.22, 2.56], [4.57, 2.78, 1.09], [2.3, 9.53, 0.49], [0.53, 6.39, 3.02], [7.2, 0.34, 2.5], [6.51, 6.63, 8.7], [3.1, 7.69, 2.51], [7.34, 7.77, 0.21], [2.85, 1.32, 5.21], [7.71, 7.0, 6.57], [2.15, 4.07, 1.88], [7.07, 9.11, 4.84], [7.0, 0.18, 10.15], [1.01, 9.22, 3.29], [5.36, 3.78, 7.56], [4.42, 5.46, 3.07], [9.8, 8.51, 5.48], [7.07, 2.86, 2.18], [10.31, 0.68, 3.24], [6.66, 6.18, 4.36], [8.73, 7.83, 2.73], [4.57, 1.03, 7.06], [6.66, 9.42, 7.45], [9.16, 1.84, 1.17], [6.88, 4.47, 9.95], [1.4, 6.1, 7.04], [4.8, 6.41, 0.37], [6.2, 3.89, 5.08], [4.7, 6.61, 6.12], [1.99, 1.58, 7.87], [3.68, 6.7, 8.5], [8.25, 2.54, 9.55], [10.12, 7.19, 0.26]], "Zr": [[0.12, 10.18, 4.99], [6.01, 1.41, 0.97], [0.91, 0.07, 1.61], [4.12, 8.69, 0.98], [6.08, 4.52, 3.09], [1.93, 10.45, 9.07], [8.39, 7.48, 4.61], [6.32, 5.44, 6.44], [4.77, 2.54, 5.57], [8.53, 3.8, 0.67], [2.75, 7.52, 7.0], [0.8, 5.33, 1.28], [4.52, 7.11, 4.09]]}}, "density": {"method": "The volume that VASP's r²SCAN+rVV10 gave after the learned potential's quench.", "known_error": "It was 4% from the measured density (root mean square) in 45 oxide glasses and dense films.", "g_per_cm3": 5.91}, "thermal_conductivity": {"method": "Calculated by the harmonic theory of Allen and Feldman, in r²SCAN+rVV10 without spin, by our plane-wave PAW DFT code. That relaxed the cell's atoms again at its volume, to 0.003 eV/Å, and found its force constants by perturbation theory, at 500 eV and Γ. They were interpolated to 4×4×4 wavevectors, with the long-ranged forces of the Born charges. A mode's diffusivity sums its couplings to the others by the heat flux, and we gave that sum's delta function a Gaussian's standard deviation of 1.2 meV, which is four spacings of the lower half of the modes. The modes have Bose–Einstein statistics, and the structure is frozen at every temperature. Anharmonicity, the long free paths of sound waves, any electrons' heat and a film's interfaces are left out.", "known_error": "It usually reads low, and it failed its check on films. For about 55 bulk oxide glasses at room temperature, it gave a median 0.8 of the measured value, and 0.65 to 1.1 for eight in ten. About a quarter of those were measured as diffusivities, which we multiplied by our own heat capacities. For 19 oxide and nitride films the median was 0.8 too, but that range was 0.5 to 1.6, and it predicted the changes between one laboratory's films no better than assuming none. In–Zn and In–Ga–Zn oxides read 0.45 to 0.75, and no oxide of Hf or Zr could be checked. Other temperatures are nearly unchecked, and the cold values can be much lower still, as Si₃N₄'s was at 100 K.", "at_300_k_w_per_m_k": 0.819, "along_x_y_and_z_at_300_k_w_per_m_k": [0.811, 0.796, 0.85], "by_temperature_w_per_m_k": {"100 K": 0.409, "150 K": 0.566, "200 K": 0.679, "250 K": 0.76, "300 K": 0.819, "400 K": 0.894, "500 K": 0.936, "600 K": 0.962}}, "dielectric_response": {"method": "Perturbation theory in r²SCAN+rVV10 by our DFT code, on a shifted 2×2×2 mesh, with the ions' part from the harmonic modes at Γ. One soft mode can dominate that part in a cell.", "known_error": "These weren't themselves checked against measurements. In 356 oxide cells both constants were a median 2% above those of a method in VASP, whose static constant erred by about 25% against measured oxides. That one was 1.6 to 1.8 times too high for five of nine films with much La or Zr, and only 0.4 to 0.6 of the four highest measured constants, those of Nb₂O₅, SrTa₂O₆, LaLuO₃ and a bismuth borate.", "electronic_dielectric_constant": 4.06, "static_dielectric_constant": 15.7, "mean_born_charges_e": {"Ge": 3.82, "Hf": 4.86, "O": -2.25, "Zr": 5.03}}, "run_times": ["r²SCAN+rVV10 relaxation, perturbation theory with a field and Allen–Feldman sums in our DFT code (96 atoms): 546 s on 16 vCPUs (AMD EPYC)."]}